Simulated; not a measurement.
{"property": "XPS core-level shifts at a defect", "host": "α-quartz SiO₂", "formula": "SiO2", "space_group": "P3_221", "defect": "S on a site of O next to S on a site of O", "symbol": "S_O–S_O(+2)", "charge": 2, "series": ["Core-level shifts of S in α-quartz SiO₂", "Core-level shifts of the host's atoms around a guest on a site of O next to S on a site of O in α-quartz SiO₂"], "method": "Every value is calculated by DFT, and not measured, in the plane-wave PAW program VASP 6.6.1. The cell has 144 sites, on a lattice from r²SCAN in our DFT code, with one mean-value k-point, a cutoff of 410 eV and the PAW files O, S_GW and Si_GW. The start is the lowest state of this charge in an earlier search of many sites, shapes and spins, in r²SCAN and HSE06. Its relaxation is in the meta-GGA r²SCAN, as a closed shell. That state's bonds, charges and core levels are used to choose at most three atoms, within 5.5 Å of the defect. On that structure, r²SCAN, the screened hybrid HSE06 and the GGA PBEsol give each one's binding energy as the difference of two total energies (ΔSCF), without and with a whole core hole. Its electron leaves the cell, the valence electrons relax, and the atoms and the other core electrons are held. The hole has no spin, and there is no spin–orbit coupling. Such an energy holds a constant of the PAW file, so only its shift is given, from a reference in the same supercell. Our own code aligns each cell with the perfect one by its far atoms' core levels, and takes out the potential of a charged defect's images, as Kumagai and Oba's point charges (Phys. Rev. B 89, 195205) in the crystal's calculated static permittivity. Bader charges are from critic2, with the smooth valence density summed in the whole density's basins, so they can differ from all-electron ones. The warm-ups start from neutral atoms' density, which in a charged cell draws a harmless warning from VASP's mixer (BRMIX).", "definitions": "A positive shift is to a higher binding energy. It's that between two peaks of one sample, with one Fermi level, in the limit of few defects. A defect that moves the Fermi level also moves all the peaks together, which isn't counted. A charged defect's own potential is counted, with no screening by free carriers or by a nearby defect of the other sign. The initial-state part is from the Kohn–Sham core level in the ground state, and the screening part is the rest, which is negative where the electrons screen the hole better than at the reference. The final state is the one that an SCF with a closed shell reached, and there are no satellites, widths or intensities. Few atoms lie beside a dilute defect, so a shift doesn't show that its peak could be seen. A small v is a vacancy.", "lab_check": "This method missed its lab check, whose mark was a mean miss of 25%. On 36 shifts of a host's atom with one or two known bonds changed, r²SCAN's mean miss was 0.63 eV, or 56% of the measured shifts' mean size (59% in HSE06 and 52% in PBEsol). Of the 34 that were measured at 0.3 eV or more, it gave 33 the right sign and 1 almost no shift, but it gave the smaller shift of Si–H in silicon the wrong sign. All are lines of O, C, Si, Ge or As, so no metal's line was checked, and none was measured at a lone defect in a bulk crystal. They are of the same bond at a surface, at an interface or in a film, where its strain, screening and charge differ. Our shift was too large in 13 of the 14 where our defect was charged (mostly O–H), and too small in 15 of the 22 where it was neutral. On 6 shifts between two forms of a guest, mostly in heavily doped or implanted samples, r²SCAN's mean miss was 2.55 eV (89%), with every sign right. Most of that miss is from two shifts in SiO₂ between forms of opposite charge, which it made about 2.5 times too large.", "known_error": "In our tests in r²SCAN, a cell about twice as large moved 35 shifts at 16 charged defects by a mean 0.02 eV (1.5% of their mean size) and at most 0.08, and 12 shifts at 6 neutral ones by a mean 0.04 eV (6%) and at most 0.15, at a deep defect in silicon. A cutoff of 600 eV with harder PAW files for the light elements moved 20 shifts by a mean 0.01 eV (0.7%). Like atoms' core levels in the perfect cells differ by up to 0.04 eV, and mostly by under 0.01, so a shift of under 0.1 eV means little. Searching 61 defects again, with three times the random moves, found a lower state at 7 of their 183 stable charges (4%).", "notes": ["In our tests on a few gas molecules, the frozen core of this PAW file for S made S 2p shifts about 6% larger than all-electron ΔSCF's in PySCF.", "In our tests on a few gas molecules, the frozen core of this PAW file for Si made Si 2p shifts about 10% larger than all-electron ΔSCF's in PySCF with bonds to F or Cl, and about 20% with bonds to O."], "lines": [{"line": "S 2p", "atom": "S1", "which": "the defect's own S", "neighbours_in_r²SCAN": "1 S at 2.13 Å and 2 Si at 2.21 to 2.32 Å", "Bader_charge_in_r²SCAN_e": -0.69, "against": "the line of S_O(0) in the same crystal", "note": "With the hole the lowest empty level lies only 0.16 eV in r²SCAN and 0.09 eV in PBEsol above the highest filled one, at this k-point, and the far atoms feel only part of the charge that they do of a hole in the perfect crystal (62% in r²SCAN, 71% in HSE06 and 57% in PBEsol). So some charge may have fallen towards that hole, or another final state may lie close by, and this shift is less sure.", "shift_eV": {"r²SCAN": 4.15, "HSE06": 4.31, "PBEsol": 3.95}, "agreement_between_methods": "The three methods agree on the sign. They span 0.36 eV, or 9% of their mean size.", "parts_in_r²SCAN_eV": {"initial_state": 4.78, "screening": -0.63}, "alignment_and_images_included_in_r²SCAN_eV": 1.51, "reference_sites_in_r²SCAN": [{"neighbours": "2 Si at 2.07 to 2.08 Å", "Bader_charge_e": -1.39}]}, {"line": "Si 2p", "atom": "Si6", "which": "the Si whose bonds the defect changes most, or one of several such, which is on or near a site of its own, 2.3 Å from the nearest part of the defect", "neighbours_in_r²SCAN": "3 O at 1.58 to 1.59 Å and 1 S at 2.32 Å", "Bader_charge_in_r²SCAN_e": 3.12, "against": "the line of Si in the perfect crystal", "shift_eV": {"r²SCAN": 1.99, "HSE06": 2.09, "PBEsol": 1.93}, "agreement_between_methods": "The three methods agree on the sign. They span 0.16 eV, or 8% of their mean size.", "parts_in_r²SCAN_eV": {"initial_state": 2.48, "screening": -0.49}, "alignment_and_images_included_in_r²SCAN_eV": 1.52, "reference_sites_in_r²SCAN": [{"neighbours": "4 O at 1.61 to 1.62 Å", "Bader_charge_e": 3.23}]}, {"line": "O 1s", "atom": "O14", "which": "of the O at and around the defect, the one with the largest initial-state shift, which is on or near a site of its own, 3.1 Å from the nearest part of the defect", "neighbours_in_r²SCAN": "2 Si at 1.58 to 1.64 Å", "Bader_charge_in_r²SCAN_e": -1.6, "against": "the line of O in the perfect crystal", "shift_eV": {"r²SCAN": 2.04, "HSE06": 2.06, "PBEsol": 1.98}, "agreement_between_methods": "The three methods agree on the sign. They span 0.08 eV, or 4% of their mean size.", "parts_in_r²SCAN_eV": {"initial_state": 2.25, "screening": -0.21}, "alignment_and_images_included_in_r²SCAN_eV": 1.5, "reference_sites_in_r²SCAN": [{"neighbours": "2 Si at 1.61 to 1.62 Å", "Bader_charge_e": -1.62}]}], "structure_in_r²SCAN": {"shape": "One S lies 0.72 Å from a 2-fold site of O, with 1 S at 2.13 Å, 2 Si at 2.21 to 2.32 Å and 1 O at 2.84 Å. One S lies 0.72 Å from a 2-fold site of O, with 1 S at 2.13 Å, 2 Si at 2.21 to 2.32 Å and 1 O at 2.84 Å. Those two atoms are 2.13 Å apart.", "largest_force_eV_per_Å": 0.03, "triplet_above_the_closed_shell_at_this_structure_and_k_point_eV": 2.6, "nearest_and_most_shifted_atoms": {"columns": "atom, x, y and z (Å from the defect's middle), Bader charge (e), and initial-state shift (eV; O 1s, S 2p and Si 2p) from its own site in the perfect crystal, or for one of the defect's own atoms from its reference", "rows": ["S1 -0.208 -0.120 1.038 -0.69 +4.78", "S2 0.208 0.120 -1.038 -0.69 +4.78", "Si3 1.967 1.403 -0.667 +3.14 +2.29", "Si4 -2.198 -1.002 0.666 +3.14 +2.29", "Si5 0.624 -1.455 -2.687 +3.12 +2.47", "Si6 0.951 -1.267 2.689 +3.12 +2.48", "O7 1.161 2.605 -0.035 -1.61 +1.85", "O8 -2.837 0.296 0.035 -1.61 +1.85", "O9 0.821 -0.090 3.749 -1.59 +2.10", "O10 -0.331 -0.757 -3.750 -1.59 +2.10", "O11 2.828 0.562 0.377 -1.60 +2.21", "O12 -1.901 -2.168 -0.379 -1.60 +2.21", "O13 0.113 -2.790 -2.011 -1.60 +2.24", "O14 2.361 -1.493 2.011 -1.60 +2.25", "O15 -2.810 -1.432 2.069 -1.59 +2.04", "O16 2.645 1.718 -2.070 -1.59 +2.04"]}, "references": {"S_O(0)": "One S lies 0.62 Å from a 2-fold site of O, with 2 Si at 2.07 to 2.08 Å."}, "primitive_cell_Å": ["4.9192 0.0000 0.0000", "-2.4596 4.2602 0.0000", "0.0000 0.0000 5.4160"], "supercell_matrix": [[-2, 1, 0], [-2, -3, 0], [2, 1, 2]], "nearest_image_Å": 13}, "run_times": ["r²SCAN relaxation in VASP, with core levels and a triplet's single point, 2 runs (144 atoms): 1,268 to 1,384 s each on 16 vCPUs (AMD EPYC).", "r²SCAN relaxation of the perfect cell in VASP, with core levels and Bader charges (144 atoms): 271 s on 16 vCPUs (Intel Xeon).", "r²SCAN single point in VASP, and its Bader charges in critic2, 3 runs (144 atoms): 153 to 191 s each on 16 vCPUs (AMD EPYC).", "r²SCAN single points without a core hole and with each, in VASP, from a semilocal warm-up, 4 runs (144 atoms): 248 to 451 s each on 16 vCPUs (AMD EPYC, Intel Xeon).", "HSE06 single point without a core hole, in VASP, from a semilocal warm-up, 3 runs (144 atoms): 608 to 708 s each on 16 vCPUs (AMD EPYC, Intel Xeon).", "HSE06 single point with a core hole, in VASP, from a semilocal warm-up, 6 runs (144 atoms): 463 to 1,052 s each on 16 vCPUs (AMD EPYC, Intel Xeon).", "PBEsol single points without a core hole and with each, in VASP, from a semilocal warm-up, 4 runs (144 atoms): 152 to 244 s each on 16 vCPUs (AMD EPYC).", "PBEsol single point without a core hole, in VASP, from a semilocal warm-up (144 atoms): 74 s on 16 vCPUs (Intel Xeon)."]}